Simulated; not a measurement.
{"formula": "YMg4Au2", "space_group": "P4_2/mnm", "property": "orbital make-up of the electronic states", "method": {"name": "r²SCAN, with Löwdin's projections of the states", "program": "our DFT code", "known_error": "In our tests on 61 crystals, our DFT code and VASP agreed within 0.05 eV on a centre and 1 point on a share nine times in ten, but another choice of orbitals often changes a share by 10 to 60% of itself, and typically moves a centre by 0.1 eV, or by 0.3 for an early metal's d and 0.7 for a metal's p."}, "notes": ["Our DFT code projects the states on free atoms' orbitals, made orthogonal by Löwdin's method, and our own script averages over energy, so counts and shares are approximate.", "A shell's centre is the mean energy of the middle 80% of its filled states, over all its element's atoms, and its marks are the means around their 10% and 90% points. Its count includes its share of the bonds, so a formally empty shell has one too.", "Energies are from the Fermi level, and states are counted down to −12 eV, or −17 for Y 4d. A shell may have gaps between its marks, so its centre is a mean and needn't be a level. Weight in a distant band can pull a mark far out, and the centre too.", "Densities of states are of both spins, and are converged to about 5%, except beside narrow peaks and in dips. Those at the Fermi level are averaged over about 0.1 eV, so beside a steep edge they take in its tail.", "The d shell of Y is wide enough to take in part of the neighbours' states, so its weight in the filled states and at the Fermi level can be too high.", "These states are calculated without spin–orbit coupling, which would split Au 5d."], "caution": "Some of these results are doubtful; see the notes after them.", "structure": {"cell": {"a": 8.566, "c": 4.098}, "sites": [["Y", "2a", 0, 0, 0], ["Mg", "8i", 0.1665, 0.592, 0], ["Au", "4f", 0.3052, 0.3052, 0]], "relaxed_in": "r²SCAN", "starting_structure": "a calculated one from the Alexandria database"}, "values": {"filled_shells": {"Y 4d": {"electrons_per_atom": 2.3, "centre_eV": -2.04, "lower_mark_eV": -5.4, "upper_mark_eV": -0.2}, "Au 5d": {"electrons_per_atom": 9.8, "centre_eV": -5.2, "lower_mark_eV": -5.6, "upper_mark_eV": -4.7}}, "states_at_the_fermi_level_per_eV_per_atom": 0.6, "mean_states_per_eV_per_atom_in_ranges_from_the_fermi_level": {"−1.5 to 0 eV": 0.41, "−0.3 to 0 eV": 0.49, "0 to 0.3 eV": 0.51, "0 to 1.5 eV": 0.48}, "shares_at_the_fermi_level_percent": {"Y 4d": 36, "Au 5d": 3, "the rest": 62}, "states_at_the_fermi_level_per_eV_per_atom_of_its_element": {"Y 4d": 1.51, "Au 5d": 0.056}}, "ground_state": {"method": "r²SCAN", "program": "our DFT code", "energy_above_hull_meV_per_atom": 44, "magnetic_order": "none"}, "notes_on_the_results": {"notes": ["Within 1.5 eV of the Fermi level the density of states, per eV and atom and averaged over about 0.1 eV, is highest (0.61) at +0.55 eV. Within 1.5 eV of the Fermi level it is lowest (0.28) at the lower end of that range.", "The rest of the states lies in shells that aren't named, such as most elements' outer s, or in no orbital, as between the atoms. At the Fermi level it is so large that the named shells are a poor description. Most metals' empty p shells aren't projected on, so their neighbours' counts and shares take in part of that weight."]}, "run_times": {"this_property": ["Our DFT code, r²SCAN single point with density of states (14 atoms, 144 k-points, 1,024-point k-mesh for the density of states): 25 s on 16 vCPUs (AMD EPYC)."]}}